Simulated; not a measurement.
{"series": "On β-ZrF₄(100) with one added ZrF₄ unit, one Zr atom takes 3 of an anionic ligand in exchange for the surface's halide", "what_changes": "the ligand", "about": "These values are gathered from the members' own records, and the series may have further members that aren't given here. A pair of members is compared in the methods that have both. The methods disagree on it if two put it in opposite orders, each by more than any stated margin, and it's otherwise too close to tell if one is within that margin. Signs are counted likewise. A percentage is null where the mean size is within the margin. Agreement between methods doesn't show that they're right.", "quantities": [{"quantity": "the energy to take up the last ligand from its acid, in eV", "methods_and_checks": ["A model of a step in thermal atomic layer etching. Materials and reagents are varied systematically, so this pair needn't be a known or workable etch. Each value is the energy of its equation's right side less the left, so a large positive one is a very unfavourable step. What isn't in square brackets is a gas. Each gas is the one written molecule, though some would condense or form dimers, as those of Al and Ga do strongly. Plane-wave PAW DFT, with no zero-point terms. Learned potentials proposed the structures, r²SCAN+rVV10 converged them, and any other method is a single point on those. RPBE has no dispersion term, so can put a state that dispersion binds, as it does a large adsorbed molecule, far too high. This sort missed our check against the temperatures at which chlorosilanes and TiCl₄ begin to etch fluoride powders, which tests only an order. Over 17 cases, the energy of an atom's whole removal from one flat face in r²SCAN+rVV10 put 28 of 38 like pairs (74%) in the measured order, where the mark was 75% and chance gives 50%. Those cases rest on seven slabs, and no other ligand or sort of surface was tested. With two or more ligands on the atom, one search alone can miss a far lower form. "], "members": [{"member": "Br", "note": "[Zr with 2 Br] + HBr → [Zr with 3 Br] + HF. It starts from a rebuilt surface, 0.06 eV below the prepared one in r²SCAN+rVV10, in which the Zr atom has 6 F as neighbours. HSE06-D3(BJ), rev-vdW-DF2 and above all RPBE put the prepared surface below the rebuilt one, which shifts their values wherever only one side is rebuilt. With 2 Br, 1 of the surface's own F has gone to a new site, and that state's energy includes this, on which the methods can differ much. By a learned potential, the surface with 3 Br on its Zr atom and 3 F fewer is metastable by about 0.2 eV.", "r²SCAN+rVV10": 0.37, "HSE06-D3(BJ)": 0.07, "rev-vdW-DF2": 0.24, "RPBE": -0.06, "ωB97M-V": 0.4}, {"member": "CF₃COO", "note": "[Zr with 2 CF₃COO] + CF₃COOH → [Zr with 3 CF₃COO] + HF. It starts from a rebuilt surface, 0.06 eV below the prepared one in r²SCAN+rVV10, in which the Zr atom has 6 F as neighbours. HSE06-D3(BJ), rev-vdW-DF2 and above all RPBE put the prepared surface below the rebuilt one, which shifts their values wherever only one side is rebuilt.", "r²SCAN+rVV10": -0.03, "HSE06-D3(BJ)": -0.09, "rev-vdW-DF2": -0.04, "RPBE": 0.24, "ωB97M-V": -0.08}, {"member": "CH₃", "note": "[Zr with 2 CH₃] + CH₄ → [Zr with 3 CH₃] + HF. It starts from a rebuilt surface, 0.06 eV below the prepared one in r²SCAN+rVV10, in which the Zr atom has 6 F as neighbours. HSE06-D3(BJ), rev-vdW-DF2 and above all RPBE put the prepared surface below the rebuilt one, which shifts their values wherever only one side is rebuilt. With 2 CH₃, a form with a ligand on a neighbouring atom may lie lower. With 3 CH₃, a form with a ligand on a neighbouring atom may lie lower.", "r²SCAN+rVV10": 2.9, "HSE06-D3(BJ)": 2.38, "rev-vdW-DF2": 2.47, "RPBE": 1.5, "ωB97M-V": 2.88}, {"member": "CH₃COO", "note": "[Zr with 2 CH₃COO] + CH₃COOH → [Zr with 3 CH₃COO] + HF. It starts from a rebuilt surface, 0.06 eV below the prepared one in r²SCAN+rVV10, in which the Zr atom has 6 F as neighbours. HSE06-D3(BJ), rev-vdW-DF2 and above all RPBE put the prepared surface below the rebuilt one, which shifts their values wherever only one side is rebuilt. Its own record lists a doubt.", "r²SCAN+rVV10": -0.13, "HSE06-D3(BJ)": -0.21, "rev-vdW-DF2": -0.14, "RPBE": 0.22}, {"member": "Cl", "note": "[Zr with 2 Cl] + HCl → [Zr with 3 Cl] + HF. It starts from a rebuilt surface, 0.06 eV below the prepared one in r²SCAN+rVV10, in which the Zr atom has 6 F as neighbours. HSE06-D3(BJ), rev-vdW-DF2 and above all RPBE put the prepared surface below the rebuilt one, which shifts their values wherever only one side is rebuilt.", "r²SCAN+rVV10": 0.29, "HSE06-D3(BJ)": 0.14, "rev-vdW-DF2": 0.25, "RPBE": 0.31, "ωB97M-V": 0.29}, {"member": "C₂H₅", "note": "[Zr with 2 C₂H₅] + C₂H₆ → [Zr with 3 C₂H₅] + HF. It starts from a rebuilt surface, 0.06 eV below the prepared one in r²SCAN+rVV10, in which the Zr atom has 6 F as neighbours. HSE06-D3(BJ), rev-vdW-DF2 and above all RPBE put the prepared surface below the rebuilt one, which shifts their values wherever only one side is rebuilt. With 2 C₂H₅, a form with a ligand on a neighbouring atom may lie lower. With 3 C₂H₅, a form with a ligand on a neighbouring atom may lie lower. With 3 C₂H₅, a ligand is mainly bonded to a neighbouring Zr atom.", "r²SCAN+rVV10": 2.68, "HSE06-D3(BJ)": 2.47, "rev-vdW-DF2": 2.58, "ωB97M-V": 2.66}, {"member": "H", "note": "[Zr with 2 H] + H₂ → [Zr with 3 H] + HF. It starts from a rebuilt surface, 0.06 eV below the prepared one in r²SCAN+rVV10, in which the Zr atom has 6 F as neighbours. HSE06-D3(BJ), rev-vdW-DF2 and above all RPBE put the prepared surface below the rebuilt one, which shifts their values wherever only one side is rebuilt. With 2 H, a form with a ligand on a neighbouring atom may lie lower. With 2 H, the Zr atom has moved 2.8 Å from its place in the rebuilt surface. With 3 H, a form with a ligand on a neighbouring atom may lie lower. With 3 H, 1 H lies under the surface, and no way there was calculated. So that state's energy isn't that of binding on top. With 3 H, the Zr atom has moved 2.8 Å from its place in the rebuilt surface.", "r²SCAN+rVV10": 1.83, "HSE06-D3(BJ)": 1.47, "rev-vdW-DF2": 1.62, "RPBE": 1.24}, {"member": "HCOO", "note": "[Zr with 2 HCOO] + HCOOH → [Zr with 3 HCOO] + HF. It starts from a rebuilt surface, 0.06 eV below the prepared one in r²SCAN+rVV10, in which the Zr atom has 6 F as neighbours. HSE06-D3(BJ), rev-vdW-DF2 and above all RPBE put the prepared surface below the rebuilt one, which shifts their values wherever only one side is rebuilt.", "r²SCAN+rVV10": -0.07, "rev-vdW-DF2": -0.08, "RPBE": -0.01, "ωB97M-V": -0.09}, {"member": "I", "note": "[Zr with 2 I] + HI → [Zr with 3 I] + HF. It starts from a rebuilt surface, 0.06 eV below the prepared one in r²SCAN+rVV10, in which the Zr atom has 6 F as neighbours. HSE06-D3(BJ), rev-vdW-DF2 and above all RPBE put the prepared surface below the rebuilt one, which shifts their values wherever only one side is rebuilt. With 2 I, a form with a ligand on a neighbouring atom may lie lower. With 2 I, 1 of the surface's own F has gone to a new site, and that state's energy includes this, on which the methods can differ much. With 3 I, a form with a ligand on a neighbouring atom may lie lower. With 3 I, 1 of the surface's own F has gone to a new site, and that state's energy includes this, on which the methods can differ much.", "r²SCAN+rVV10": 0.52}, {"member": "Me₂amd", "note": "[Zr with 2 Me₂amd] + H(Me₂amd) → [Zr with 3 Me₂amd] + HF. It starts from a rebuilt surface, 0.06 eV below the prepared one in r²SCAN+rVV10, in which the Zr atom has 6 F as neighbours. HSE06-D3(BJ), rev-vdW-DF2 and above all RPBE put the prepared surface below the rebuilt one, which shifts their values wherever only one side is rebuilt. With 2 Me₂amd, the Zr atom has moved 2.1 Å from its place in the rebuilt surface, and is already partly removed. With 3 Me₂amd, the Zr atom has moved 2.3 Å from its place in the rebuilt surface, and is already partly removed. Me₂amd is N,N'-dimethylacetamidinate.", "r²SCAN+rVV10": 0.31, "HSE06-D3(BJ)": 0.26, "rev-vdW-DF2": 0.34, "RPBE": 1.22, "ωB97M-V": 0.2}, {"member": "NH₂", "note": "[Zr with 2 NH₂] + NH₃ → [Zr with 3 NH₂] + HF. It starts from a rebuilt surface, 0.06 eV below the prepared one in r²SCAN+rVV10, in which the Zr atom has 6 F as neighbours. HSE06-D3(BJ), rev-vdW-DF2 and above all RPBE put the prepared surface below the rebuilt one, which shifts their values wherever only one side is rebuilt. With 3 NH₂, the Zr atom has moved 2.9 Å from its place in the rebuilt surface. By a learned potential, the surface with 2 NH₂ on its Zr atom and 2 F fewer is metastable by about 1.3 eV.", "r²SCAN+rVV10": 0.87, "HSE06-D3(BJ)": 0.86, "rev-vdW-DF2": 0.85, "ωB97M-V": 0.85}, {"member": "NMe₂", "note": "[Zr with 2 NMe₂] + HNMe₂ → [Zr with 3 NMe₂] + HF. It starts from a rebuilt surface, 0.06 eV below the prepared one in r²SCAN+rVV10, in which the Zr atom has 6 F as neighbours. HSE06-D3(BJ), rev-vdW-DF2 and above all RPBE put the prepared surface below the rebuilt one, which shifts their values wherever only one side is rebuilt. With 2 NMe₂, the Zr atom has moved 2.1 Å from its place in the rebuilt surface. With 3 NMe₂, the Zr atom has moved 2.3 Å from its place in the rebuilt surface, and is already partly removed. NMe₂ is dimethylamide.", "r²SCAN+rVV10": 1.07, "HSE06-D3(BJ)": 0.98, "rev-vdW-DF2": 1.04, "RPBE": 1.46}, {"member": "OCH₃", "note": "[Zr with 2 OCH₃] + CH₃OH → [Zr with 3 OCH₃] + HF. It starts from a rebuilt surface, 0.06 eV below the prepared one in r²SCAN+rVV10, in which the Zr atom has 6 F as neighbours. HSE06-D3(BJ), rev-vdW-DF2 and above all RPBE put the prepared surface below the rebuilt one, which shifts their values wherever only one side is rebuilt. With 3 OCH₃, the Zr atom has moved 2.9 Å from its place in the rebuilt surface.", "r²SCAN+rVV10": 0.09, "HSE06-D3(BJ)": 0.01, "rev-vdW-DF2": -0.02, "RPBE": 0.11, "ωB97M-V": 0.09}, {"member": "OH", "note": "[Zr with 2 OH] + H₂O → [Zr with 3 OH] + HF. It starts from a rebuilt surface, 0.06 eV below the prepared one in r²SCAN+rVV10, in which the Zr atom has 6 F as neighbours. HSE06-D3(BJ), rev-vdW-DF2 and above all RPBE put the prepared surface below the rebuilt one, which shifts their values wherever only one side is rebuilt. With 2 OH, 1 of the surface's own F has gone to a new site, and that state's energy includes this, on which the methods can differ much. With 3 OH, 1 of the surface's own F has gone to a new site, and that state's energy includes this, on which the methods can differ much.", "r²SCAN+rVV10": 0.36, "HSE06-D3(BJ)": 0.3, "rev-vdW-DF2": 0.34, "RPBE": 0.5, "ωB97M-V": 0.35}, {"member": "OiPr", "note": "[Zr with 2 OiPr] + iPrOH → [Zr with 3 OiPr] + HF. It starts from a rebuilt surface, 0.06 eV below the prepared one in r²SCAN+rVV10, in which the Zr atom has 6 F as neighbours. HSE06-D3(BJ), rev-vdW-DF2 and above all RPBE put the prepared surface below the rebuilt one, which shifts their values wherever only one side is rebuilt. With 2 OiPr, the Zr atom has moved 2.9 Å from its place in the rebuilt surface. With 3 OiPr, the Zr atom has moved 2.9 Å from its place in the rebuilt surface. OiPr is isopropoxide.", "HSE06-D3(BJ)": 0.1, "ωB97M-V": 0.12}, {"member": "acac", "note": "[Zr with 2 acac] + Hacac → [Zr with 3 acac] + HF. It starts from a rebuilt surface, 0.06 eV below the prepared one in r²SCAN+rVV10, in which the Zr atom has 6 F as neighbours. HSE06-D3(BJ), rev-vdW-DF2 and above all RPBE put the prepared surface below the rebuilt one, which shifts their values wherever only one side is rebuilt. With 2 acac, 1 of the surface's own F has gone to a new site, and that state's energy includes this, on which the methods can differ much. acac is acetylacetonate. By a learned potential, the surface with 3 acac on its Zr atom and 3 F fewer is metastable by about 0.3 eV. Its own record lists a doubt.", "r²SCAN+rVV10": -0.22, "HSE06-D3(BJ)": -0.24, "rev-vdW-DF2": -0.03, "RPBE": 1.27}, {"member": "acnac", "note": "[Zr with 2 acnac] + Hacnac → [Zr with 3 acnac] + HF. It starts from a rebuilt surface, 0.06 eV below the prepared one in r²SCAN+rVV10, in which the Zr atom has 6 F as neighbours. HSE06-D3(BJ), rev-vdW-DF2 and above all RPBE put the prepared surface below the rebuilt one, which shifts their values wherever only one side is rebuilt. With 2 acnac, 1 of the surface's own F has gone to a new site, and that state's energy includes this, on which the methods can differ much. acnac is 4-iminopent-2-en-2-olate. Its own record lists a doubt.", "r²SCAN+rVV10": -0.04, "HSE06-D3(BJ)": -0.09, "rev-vdW-DF2": 0.12, "ωB97M-V": -0.23}, {"member": "dmae", "note": "[Zr with 2 dmae] + Hdmae → [Zr with 3 dmae] + HF. It starts from a rebuilt surface, 0.06 eV below the prepared one in r²SCAN+rVV10, in which the Zr atom has 6 F as neighbours. HSE06-D3(BJ), rev-vdW-DF2 and above all RPBE put the prepared surface below the rebuilt one, which shifts their values wherever only one side is rebuilt. With 2 dmae, the Zr atom has moved 2.6 Å from its place in the rebuilt surface, and is already partly removed. With 2 dmae, a ligand is mainly bonded to a neighbouring Zr atom. With 3 dmae, the Zr atom has moved 2.8 Å from its place in the rebuilt surface, and is already partly removed. With 3 dmae, a ligand is mainly bonded to a neighbouring Zr atom. dmae is 2-dimethylaminoethoxide.", "r²SCAN+rVV10": -0.2, "HSE06-D3(BJ)": -0.09, "rev-vdW-DF2": 0.03, "RPBE": 1.6, "ωB97M-V": -0.29}, {"member": "hfac", "note": "[Zr with 2 hfac] + Hhfac → [Zr with 3 hfac] + HF. It starts from a rebuilt surface, 0.06 eV below the prepared one in r²SCAN+rVV10, in which the Zr atom has 6 F as neighbours. HSE06-D3(BJ), rev-vdW-DF2 and above all RPBE put the prepared surface below the rebuilt one, which shifts their values wherever only one side is rebuilt. With 2 hfac, 1 of the surface's own F has gone to a new site, and that state's energy includes this, on which the methods can differ much. With 3 hfac, 1 of the surface's own F has gone to a new site, and that state's energy includes this, on which the methods can differ much. hfac is hexafluoroacetylacetonate. Its own record lists a doubt.", "rev-vdW-DF2": 0.11, "ωB97M-V": -0.21}, {"member": "tfac", "note": "[Zr with 2 tfac] + Htfac → [Zr with 3 tfac] + HF. It starts from a rebuilt surface, 0.06 eV below the prepared one in r²SCAN+rVV10, in which the Zr atom has 6 F as neighbours. HSE06-D3(BJ), rev-vdW-DF2 and above all RPBE put the prepared surface below the rebuilt one, which shifts their values wherever only one side is rebuilt. With 2 tfac, 1 of the surface's own F has gone to a new site, and that state's energy includes this, on which the methods can differ much. With 3 tfac, 1 of the surface's own F has gone to a new site, and that state's energy includes this, on which the methods can differ much. tfac is trifluoroacetylacetonate. Its own record lists a doubt.", "r²SCAN+rVV10": -0.07, "HSE06-D3(BJ)": 0.1, "rev-vdW-DF2": 0.12, "RPBE": 1.37}]}, {"quantity": "the energy for the atom to leave with its ligands, in eV", "methods_and_checks": ["A model of a step in thermal atomic layer etching. Materials and reagents are varied systematically, so this pair needn't be a known or workable etch. Each value is the energy of its equation's right side less the left, so a large positive one is a very unfavourable step. What isn't in square brackets is a gas. Each gas is the one written molecule, though some would condense or form dimers, as those of Al and Ga do strongly. Plane-wave PAW DFT, with no zero-point terms. Learned potentials proposed the structures, r²SCAN+rVV10 converged them, and any other method is a single point on those. RPBE has no dispersion term, so can put a state that dispersion binds, as it does a large adsorbed molecule, far too high. This sort missed our check against the temperatures at which chlorosilanes and TiCl₄ begin to etch fluoride powders, which tests only an order. Over 17 cases, the energy of an atom's whole removal from one flat face in r²SCAN+rVV10 put 28 of 38 like pairs (74%) in the measured order, where the mark was 75% and chance gives 50%. Those cases rest on seven slabs, and no other ligand or sort of surface was tested. With two or more ligands on the atom, one search alone can miss a far lower form. "], "members": [{"member": "Br", "note": "[Zr with 3 Br] → [vacancy] + ZrFBr₃. It starts from a rebuilt surface, 0.06 eV below the prepared one in r²SCAN+rVV10, in which the Zr atom has 6 F as neighbours. HSE06-D3(BJ), rev-vdW-DF2 and above all RPBE put the prepared surface below the rebuilt one, which shifts their values wherever only one side is rebuilt. By a learned potential, the surface with 3 Br on its Zr atom and 3 F fewer is metastable by about 0.2 eV.", "r²SCAN+rVV10": 1.77, "HSE06-D3(BJ)": 1.59, "rev-vdW-DF2": 1.16, "RPBE": -0.61, "ωB97M-V": 1.82}, {"member": "CF₃COO", "note": "[Zr with 3 CF₃COO] → [vacancy] + ZrF(CF₃COO)₃. It starts from a rebuilt surface, 0.06 eV below the prepared one in r²SCAN+rVV10, in which the Zr atom has 6 F as neighbours. HSE06-D3(BJ), rev-vdW-DF2 and above all RPBE put the prepared surface below the rebuilt one, which shifts their values wherever only one side is rebuilt.", "r²SCAN+rVV10": 3.61, "HSE06-D3(BJ)": 3.15, "rev-vdW-DF2": 2.74, "RPBE": -0.05, "ωB97M-V": 3.75}, {"member": "CH₃", "note": "[Zr with 3 CH₃] → [vacancy] + ZrF(CH₃)₃. It starts from a rebuilt surface, 0.06 eV below the prepared one in r²SCAN+rVV10, in which the Zr atom has 6 F as neighbours. HSE06-D3(BJ), rev-vdW-DF2 and above all RPBE put the prepared surface below the rebuilt one, which shifts their values wherever only one side is rebuilt. With 3 CH₃, a form with a ligand on a neighbouring atom may lie lower.", "r²SCAN+rVV10": 1.74, "HSE06-D3(BJ)": 1.63, "rev-vdW-DF2": 1.29, "ωB97M-V": 1.72}, {"member": "CH₃COO", "note": "[Zr with 3 CH₃COO] → [vacancy] + ZrF(CH₃COO)₃. It starts from a rebuilt surface, 0.06 eV below the prepared one in r²SCAN+rVV10, in which the Zr atom has 6 F as neighbours. HSE06-D3(BJ), rev-vdW-DF2 and above all RPBE put the prepared surface below the rebuilt one, which shifts their values wherever only one side is rebuilt. Its own record lists a doubt.", "r²SCAN+rVV10": 3.67, "HSE06-D3(BJ)": 3.34, "rev-vdW-DF2": 2.88, "RPBE": 0.14, "ωB97M-V": 3.82}, {"member": "Cl", "note": "[Zr with 3 Cl] → [vacancy] + ZrFCl₃. It starts from a rebuilt surface, 0.06 eV below the prepared one in r²SCAN+rVV10, in which the Zr atom has 6 F as neighbours. HSE06-D3(BJ), rev-vdW-DF2 and above all RPBE put the prepared surface below the rebuilt one, which shifts their values wherever only one side is rebuilt.", "r²SCAN+rVV10": 1.78, "HSE06-D3(BJ)": 1.53, "rev-vdW-DF2": 1.18, "RPBE": -0.55, "ωB97M-V": 1.82}, {"member": "C₂H₅", "note": "[Zr with 3 C₂H₅] → [vacancy] + ZrF(C₂H₅)₃. It starts from a rebuilt surface, 0.06 eV below the prepared one in r²SCAN+rVV10, in which the Zr atom has 6 F as neighbours. HSE06-D3(BJ), rev-vdW-DF2 and above all RPBE put the prepared surface below the rebuilt one, which shifts their values wherever only one side is rebuilt. With 3 C₂H₅, a form with a ligand on a neighbouring atom may lie lower. With 3 C₂H₅, a ligand is mainly bonded to a neighbouring Zr atom.", "r²SCAN+rVV10": 2.56, "HSE06-D3(BJ)": 2.29, "rev-vdW-DF2": 1.86, "ωB97M-V": 2.55}, {"member": "H", "note": "[Zr with 3 H] → [vacancy] + ZrH₃F. It starts from a rebuilt surface, 0.06 eV below the prepared one in r²SCAN+rVV10, in which the Zr atom has 6 F as neighbours. HSE06-D3(BJ), rev-vdW-DF2 and above all RPBE put the prepared surface below the rebuilt one, which shifts their values wherever only one side is rebuilt. With 3 H, a form with a ligand on a neighbouring atom may lie lower. With 3 H, 1 H lies under the surface, and no way there was calculated. So that state's energy isn't that of binding on top. With 3 H, the Zr atom has moved 2.8 Å from its place in the rebuilt surface.", "r²SCAN+rVV10": 3.31, "HSE06-D3(BJ)": 3.19, "rev-vdW-DF2": 2.89, "RPBE": 1.64, "ωB97M-V": 3.11}, {"member": "HCOO", "note": "[Zr with 3 HCOO] → [vacancy] + ZrF(HCOO)₃. It starts from a rebuilt surface, 0.06 eV below the prepared one in r²SCAN+rVV10, in which the Zr atom has 6 F as neighbours. HSE06-D3(BJ), rev-vdW-DF2 and above all RPBE put the prepared surface below the rebuilt one, which shifts their values wherever only one side is rebuilt.", "r²SCAN+rVV10": 3.54, "HSE06-D3(BJ)": 3.22, "rev-vdW-DF2": 2.77, "RPBE": 0.48, "ωB97M-V": 3.65}, {"member": "I", "note": "[Zr with 3 I] → [vacancy] + ZrFI₃. It starts from a rebuilt surface, 0.06 eV below the prepared one in r²SCAN+rVV10, in which the Zr atom has 6 F as neighbours. HSE06-D3(BJ), rev-vdW-DF2 and above all RPBE put the prepared surface below the rebuilt one, which shifts their values wherever only one side is rebuilt. With 3 I, a form with a ligand on a neighbouring atom may lie lower. With 3 I, 1 of the surface's own F has gone to a new site, and that state's energy includes this, on which the methods can differ much.", "r²SCAN+rVV10": 1.82, "HSE06-D3(BJ)": 1.72, "rev-vdW-DF2": 1.23, "RPBE": -0.68, "ωB97M-V": 1.91}, {"member": "Me₂amd", "note": "[Zr with 3 Me₂amd] → [vacancy] + ZrF(Me₂amd)₃. It starts from a rebuilt surface, 0.06 eV below the prepared one in r²SCAN+rVV10, in which the Zr atom has 6 F as neighbours. HSE06-D3(BJ), rev-vdW-DF2 and above all RPBE put the prepared surface below the rebuilt one, which shifts their values wherever only one side is rebuilt. With 3 Me₂amd, the Zr atom has moved 2.3 Å from its place in the rebuilt surface, and is already partly removed.", "r²SCAN+rVV10": 3.73, "HSE06-D3(BJ)": 3.52, "RPBE": 0.14, "ωB97M-V": 3.84}, {"member": "NH₂", "note": "[Zr with 3 NH₂] → [vacancy] + ZrF(NH₂)₃. It starts from a rebuilt surface, 0.06 eV below the prepared one in r²SCAN+rVV10, in which the Zr atom has 6 F as neighbours. HSE06-D3(BJ), rev-vdW-DF2 and above all RPBE put the prepared surface below the rebuilt one, which shifts their values wherever only one side is rebuilt. With 3 NH₂, the Zr atom has moved 2.9 Å from its place in the rebuilt surface. By a learned potential, the surface with 3 NH₂ on its Zr atom and 3 F fewer is metastable by about 1.2 eV.", "r²SCAN+rVV10": 3.59, "HSE06-D3(BJ)": 3.22, "rev-vdW-DF2": 2.87, "ωB97M-V": 3.57}, {"member": "NMe₂", "note": "[Zr with 3 NMe₂] → [vacancy] + ZrF(NMe₂)₃. It starts from a rebuilt surface, 0.06 eV below the prepared one in r²SCAN+rVV10, in which the Zr atom has 6 F as neighbours. HSE06-D3(BJ), rev-vdW-DF2 and above all RPBE put the prepared surface below the rebuilt one, which shifts their values wherever only one side is rebuilt. With 3 NMe₂, the Zr atom has moved 2.3 Å from its place in the rebuilt surface, and is already partly removed.", "r²SCAN+rVV10": 3.34, "HSE06-D3(BJ)": 3.01, "rev-vdW-DF2": 2.58, "RPBE": 0.05}, {"member": "OCH₃", "note": "[Zr with 3 OCH₃] → [vacancy] + ZrF(OCH₃)₃. It starts from a rebuilt surface, 0.06 eV below the prepared one in r²SCAN+rVV10, in which the Zr atom has 6 F as neighbours. HSE06-D3(BJ), rev-vdW-DF2 and above all RPBE put the prepared surface below the rebuilt one, which shifts their values wherever only one side is rebuilt. With 3 OCH₃, the Zr atom has moved 2.9 Å from its place in the rebuilt surface.", "r²SCAN+rVV10": 3.14, "HSE06-D3(BJ)": 2.74, "rev-vdW-DF2": 2.49, "ωB97M-V": 3.1}, {"member": "OH", "note": "[Zr with 3 OH] → [vacancy] + ZrF(OH)₃. It starts from a rebuilt surface, 0.06 eV below the prepared one in r²SCAN+rVV10, in which the Zr atom has 6 F as neighbours. HSE06-D3(BJ), rev-vdW-DF2 and above all RPBE put the prepared surface below the rebuilt one, which shifts their values wherever only one side is rebuilt. With 3 OH, 1 of the surface's own F has gone to a new site, and that state's energy includes this, on which the methods can differ much.", "r²SCAN+rVV10": 3.09, "HSE06-D3(BJ)": 2.51, "rev-vdW-DF2": 2.19, "RPBE": -0.2, "ωB97M-V": 3.06}, {"member": "OiPr", "note": "[Zr with 3 OiPr] → [vacancy] + ZrF(OiPr)₃. It starts from a rebuilt surface, 0.06 eV below the prepared one in r²SCAN+rVV10, in which the Zr atom has 6 F as neighbours. HSE06-D3(BJ), rev-vdW-DF2 and above all RPBE put the prepared surface below the rebuilt one, which shifts their values wherever only one side is rebuilt. With 3 OiPr, the Zr atom has moved 2.9 Å from its place in the rebuilt surface.", "r²SCAN+rVV10": 3.27, "HSE06-D3(BJ)": 2.78, "rev-vdW-DF2": 2.46, "ωB97M-V": 3.26}, {"member": "acac", "note": "[Zr with 3 acac] → [vacancy] + ZrF(acac)₃. It starts from a rebuilt surface, 0.06 eV below the prepared one in r²SCAN+rVV10, in which the Zr atom has 6 F as neighbours. HSE06-D3(BJ), rev-vdW-DF2 and above all RPBE put the prepared surface below the rebuilt one, which shifts their values wherever only one side is rebuilt. By a learned potential, the surface with 3 acac on its Zr atom and 3 F fewer is metastable by about 0.3 eV. Its own record lists a doubt.", "r²SCAN+rVV10": 3.42, "HSE06-D3(BJ)": 3.25, "rev-vdW-DF2": 2.63, "RPBE": -0.4, "ωB97M-V": 3.58}, {"member": "acnac", "note": "[Zr with 3 acnac] → [vacancy] + ZrF(acnac)₃. It starts from a rebuilt surface, 0.06 eV below the prepared one in r²SCAN+rVV10, in which the Zr atom has 6 F as neighbours. HSE06-D3(BJ), rev-vdW-DF2 and above all RPBE put the prepared surface below the rebuilt one, which shifts their values wherever only one side is rebuilt. Its own record lists a doubt.", "r²SCAN+rVV10": 3.82, "HSE06-D3(BJ)": 3.64, "rev-vdW-DF2": 3.03, "ωB97M-V": 3.99}, {"member": "dmae", "note": "[Zr with 3 dmae] → [vacancy] + ZrF(dmae)₃. It starts from a rebuilt surface, 0.06 eV below the prepared one in r²SCAN+rVV10, in which the Zr atom has 6 F as neighbours. HSE06-D3(BJ), rev-vdW-DF2 and above all RPBE put the prepared surface below the rebuilt one, which shifts their values wherever only one side is rebuilt. With 3 dmae, the Zr atom has moved 2.8 Å from its place in the rebuilt surface, and is already partly removed. With 3 dmae, a ligand is mainly bonded to a neighbouring Zr atom.", "r²SCAN+rVV10": 4.05, "HSE06-D3(BJ)": 3.58, "rev-vdW-DF2": 3.04, "RPBE": -0.67, "ωB97M-V": 4.12}, {"member": "hfac", "note": "[Zr with 3 hfac] → [vacancy] + ZrF(hfac)₃. It starts from a rebuilt surface, 0.06 eV below the prepared one in r²SCAN+rVV10, in which the Zr atom has 6 F as neighbours. HSE06-D3(BJ), rev-vdW-DF2 and above all RPBE put the prepared surface below the rebuilt one, which shifts their values wherever only one side is rebuilt. With 3 hfac, 1 of the surface's own F has gone to a new site, and that state's energy includes this, on which the methods can differ much. Its own record lists a doubt.", "r²SCAN+rVV10": 2.8, "HSE06-D3(BJ)": 2.08, "rev-vdW-DF2": 1.78, "RPBE": -1.57, "ωB97M-V": 2.81}, {"member": "tfac", "note": "[Zr with 3 tfac] → [vacancy] + ZrF(tfac)₃. It starts from a rebuilt surface, 0.06 eV below the prepared one in r²SCAN+rVV10, in which the Zr atom has 6 F as neighbours. HSE06-D3(BJ), rev-vdW-DF2 and above all RPBE put the prepared surface below the rebuilt one, which shifts their values wherever only one side is rebuilt. With 3 tfac, 1 of the surface's own F has gone to a new site, and that state's energy includes this, on which the methods can differ much. Its own record lists a doubt.", "r²SCAN+rVV10": 3.0, "HSE06-D3(BJ)": 2.55, "rev-vdW-DF2": 2.15, "RPBE": -0.91, "ωB97M-V": 3.07}]}, {"quantity": "the energy of the whole removal from this site, in eV", "methods_and_checks": ["A model of a step in thermal atomic layer etching. Materials and reagents are varied systematically, so this pair needn't be a known or workable etch. Each value is the energy of its equation's right side less the left, so a large positive one is a very unfavourable step. What isn't in square brackets is a gas. Each gas is the one written molecule, though some would condense or form dimers, as those of Al and Ga do strongly. Plane-wave PAW DFT, with no zero-point terms. Learned potentials proposed the structures, r²SCAN+rVV10 converged them, and any other method is a single point on those. RPBE has no dispersion term, so can put a state that dispersion binds, as it does a large adsorbed molecule, far too high. This sort missed our check against the temperatures at which chlorosilanes and TiCl₄ begin to etch fluoride powders, which tests only an order. Over 17 cases, the energy of an atom's whole removal from one flat face in r²SCAN+rVV10 put 28 of 38 like pairs (74%) in the measured order, where the mark was 75% and chance gives 50%. Those cases rest on seven slabs, and no other ligand or sort of surface was tested. With two or more ligands on the atom, one search alone can miss a far lower form. "], "members": [{"member": "Br", "note": "[surface] + 3 HBr → [vacancy] + ZrFBr₃ + 3 HF. It starts from a rebuilt surface, 0.06 eV below the prepared one in r²SCAN+rVV10, in which the Zr atom has 6 F as neighbours. HSE06-D3(BJ), rev-vdW-DF2 and above all RPBE put the prepared surface below the rebuilt one, which shifts their values wherever only one side is rebuilt.", "r²SCAN+rVV10": 2.63, "HSE06-D3(BJ)": 1.87, "rev-vdW-DF2": 1.87, "ωB97M-V": 2.76}, {"member": "CF₃COO", "note": "[surface] + 3 CF₃COOH → [vacancy] + ZrF(CF₃COO)₃ + 3 HF. It starts from a rebuilt surface, 0.06 eV below the prepared one in r²SCAN+rVV10, in which the Zr atom has 6 F as neighbours. HSE06-D3(BJ), rev-vdW-DF2 and above all RPBE put the prepared surface below the rebuilt one, which shifts their values wherever only one side is rebuilt.", "r²SCAN+rVV10": 2.64, "HSE06-D3(BJ)": 2.18, "rev-vdW-DF2": 1.96, "ωB97M-V": 2.64}, {"member": "CH₃", "note": "[surface] + 3 CH₄ → [vacancy] + ZrF(CH₃)₃ + 3 HF. It starts from a rebuilt surface, 0.06 eV below the prepared one in r²SCAN+rVV10, in which the Zr atom has 6 F as neighbours. HSE06-D3(BJ), rev-vdW-DF2 and above all RPBE put the prepared surface below the rebuilt one, which shifts their values wherever only one side is rebuilt.", "r²SCAN+rVV10": 9.53, "HSE06-D3(BJ)": 8.6, "rev-vdW-DF2": 8.5, "ωB97M-V": 9.4}, {"member": "CH₃COO", "note": "[surface] + 3 CH₃COOH → [vacancy] + ZrF(CH₃COO)₃ + 3 HF. It starts from a rebuilt surface, 0.06 eV below the prepared one in r²SCAN+rVV10, in which the Zr atom has 6 F as neighbours. HSE06-D3(BJ), rev-vdW-DF2 and above all RPBE put the prepared surface below the rebuilt one, which shifts their values wherever only one side is rebuilt. Its own record lists a doubt.", "r²SCAN+rVV10": 2.31, "HSE06-D3(BJ)": 1.83, "rev-vdW-DF2": 1.64, "ωB97M-V": 2.29}, {"member": "Cl", "note": "[surface] + 3 HCl → [vacancy] + ZrFCl₃ + 3 HF. It starts from a rebuilt surface, 0.06 eV below the prepared one in r²SCAN+rVV10, in which the Zr atom has 6 F as neighbours. HSE06-D3(BJ), rev-vdW-DF2 and above all RPBE put the prepared surface below the rebuilt one, which shifts their values wherever only one side is rebuilt.", "r²SCAN+rVV10": 2.69, "HSE06-D3(BJ)": 1.97, "rev-vdW-DF2": 1.89, "ωB97M-V": 2.78}, {"member": "C₂H₅", "note": "[surface] + 3 C₂H₆ → [vacancy] + ZrF(C₂H₅)₃ + 3 HF. It starts from a rebuilt surface, 0.06 eV below the prepared one in r²SCAN+rVV10, in which the Zr atom has 6 F as neighbours. HSE06-D3(BJ), rev-vdW-DF2 and above all RPBE put the prepared surface below the rebuilt one, which shifts their values wherever only one side is rebuilt.", "r²SCAN+rVV10": 9.7, "HSE06-D3(BJ)": 8.82, "rev-vdW-DF2": 8.67, "RPBE": 6.81, "ωB97M-V": 9.64}, {"member": "H", "note": "[surface] + 3 H₂ → [vacancy] + ZrH₃F + 3 HF. It starts from a rebuilt surface, 0.06 eV below the prepared one in r²SCAN+rVV10, in which the Zr atom has 6 F as neighbours. HSE06-D3(BJ), rev-vdW-DF2 and above all RPBE put the prepared surface below the rebuilt one, which shifts their values wherever only one side is rebuilt.", "r²SCAN+rVV10": 9.2, "HSE06-D3(BJ)": 8.09, "rev-vdW-DF2": 8.21, "ωB97M-V": 8.84}, {"member": "HCOO", "note": "[surface] + 3 HCOOH → [vacancy] + ZrF(HCOO)₃ + 3 HF. It starts from a rebuilt surface, 0.06 eV below the prepared one in r²SCAN+rVV10, in which the Zr atom has 6 F as neighbours. HSE06-D3(BJ), rev-vdW-DF2 and above all RPBE put the prepared surface below the rebuilt one, which shifts their values wherever only one side is rebuilt.", "r²SCAN+rVV10": 2.59, "HSE06-D3(BJ)": 2.14, "rev-vdW-DF2": 1.93, "ωB97M-V": 2.57}, {"member": "I", "note": "[surface] + 3 HI → [vacancy] + ZrFI₃ + 3 HF. It starts from a rebuilt surface, 0.06 eV below the prepared one in r²SCAN+rVV10, in which the Zr atom has 6 F as neighbours. HSE06-D3(BJ), rev-vdW-DF2 and above all RPBE put the prepared surface below the rebuilt one, which shifts their values wherever only one side is rebuilt.", "r²SCAN+rVV10": 2.98, "HSE06-D3(BJ)": 2.15, "rev-vdW-DF2": 2.25, "RPBE": 0.2, "ωB97M-V": 3.18}, {"member": "Me₂amd", "note": "[surface] + 3 H(Me₂amd) → [vacancy] + ZrF(Me₂amd)₃ + 3 HF. It starts from a rebuilt surface, 0.06 eV below the prepared one in r²SCAN+rVV10, in which the Zr atom has 6 F as neighbours. HSE06-D3(BJ), rev-vdW-DF2 and above all RPBE put the prepared surface below the rebuilt one, which shifts their values wherever only one side is rebuilt.", "r²SCAN+rVV10": 3.51, "HSE06-D3(BJ)": 2.84, "rev-vdW-DF2": 2.69, "ωB97M-V": 3.41}, {"member": "NH₂", "note": "[surface] + 3 NH₃ → [vacancy] + ZrF(NH₂)₃ + 3 HF. It starts from a rebuilt surface, 0.06 eV below the prepared one in r²SCAN+rVV10, in which the Zr atom has 6 F as neighbours. HSE06-D3(BJ), rev-vdW-DF2 and above all RPBE put the prepared surface below the rebuilt one, which shifts their values wherever only one side is rebuilt.", "r²SCAN+rVV10": 5.98, "HSE06-D3(BJ)": 5.17, "rev-vdW-DF2": 4.96, "ωB97M-V": 5.86}, {"member": "NMe₂", "note": "[surface] + 3 HNMe₂ → [vacancy] + ZrF(NMe₂)₃ + 3 HF. It starts from a rebuilt surface, 0.06 eV below the prepared one in r²SCAN+rVV10, in which the Zr atom has 6 F as neighbours. HSE06-D3(BJ), rev-vdW-DF2 and above all RPBE put the prepared surface below the rebuilt one, which shifts their values wherever only one side is rebuilt.", "r²SCAN+rVV10": 5.64, "HSE06-D3(BJ)": 4.89, "rev-vdW-DF2": 4.61, "ωB97M-V": 5.7}, {"member": "OCH₃", "note": "[surface] + 3 CH₃OH → [vacancy] + ZrF(OCH₃)₃ + 3 HF. It starts from a rebuilt surface, 0.06 eV below the prepared one in r²SCAN+rVV10, in which the Zr atom has 6 F as neighbours. HSE06-D3(BJ), rev-vdW-DF2 and above all RPBE put the prepared surface below the rebuilt one, which shifts their values wherever only one side is rebuilt.", "r²SCAN+rVV10": 3.46, "HSE06-D3(BJ)": 2.74, "rev-vdW-DF2": 2.47, "ωB97M-V": 3.4}, {"member": "OH", "note": "[surface] + 3 H₂O → [vacancy] + ZrF(OH)₃ + 3 HF. It starts from a rebuilt surface, 0.06 eV below the prepared one in r²SCAN+rVV10, in which the Zr atom has 6 F as neighbours. HSE06-D3(BJ), rev-vdW-DF2 and above all RPBE put the prepared surface below the rebuilt one, which shifts their values wherever only one side is rebuilt.", "r²SCAN+rVV10": 3.81, "HSE06-D3(BJ)": 3.13, "rev-vdW-DF2": 2.86, "ωB97M-V": 3.71}, {"member": "OiPr", "note": "[surface] + 3 iPrOH → [vacancy] + ZrF(OiPr)₃ + 3 HF. It starts from a rebuilt surface, 0.06 eV below the prepared one in r²SCAN+rVV10, in which the Zr atom has 6 F as neighbours. HSE06-D3(BJ), rev-vdW-DF2 and above all RPBE put the prepared surface below the rebuilt one, which shifts their values wherever only one side is rebuilt.", "r²SCAN+rVV10": 3.36, "HSE06-D3(BJ)": 2.6, "rev-vdW-DF2": 2.38, "RPBE": 0.7, "ωB97M-V": 3.29}, {"member": "acac", "note": "[surface] + 3 Hacac → [vacancy] + ZrF(acac)₃ + 3 HF. It starts from a rebuilt surface, 0.06 eV below the prepared one in r²SCAN+rVV10, in which the Zr atom has 6 F as neighbours. HSE06-D3(BJ), rev-vdW-DF2 and above all RPBE put the prepared surface below the rebuilt one, which shifts their values wherever only one side is rebuilt. Its own record lists a doubt.", "r²SCAN+rVV10": 1.9, "HSE06-D3(BJ)": 1.4, "rev-vdW-DF2": 1.31, "ωB97M-V": 1.7}, {"member": "acnac", "note": "[surface] + 3 Hacnac → [vacancy] + ZrF(acnac)₃ + 3 HF. It starts from a rebuilt surface, 0.06 eV below the prepared one in r²SCAN+rVV10, in which the Zr atom has 6 F as neighbours. HSE06-D3(BJ), rev-vdW-DF2 and above all RPBE put the prepared surface below the rebuilt one, which shifts their values wherever only one side is rebuilt. Its own record lists a doubt.", "r²SCAN+rVV10": 2.53, "HSE06-D3(BJ)": 1.95, "rev-vdW-DF2": 1.87, "ωB97M-V": 2.37}, {"member": "dmae", "note": "[surface] + 3 Hdmae → [vacancy] + ZrF(dmae)₃ + 3 HF. It starts from a rebuilt surface, 0.06 eV below the prepared one in r²SCAN+rVV10, in which the Zr atom has 6 F as neighbours. HSE06-D3(BJ), rev-vdW-DF2 and above all RPBE put the prepared surface below the rebuilt one, which shifts their values wherever only one side is rebuilt.", "r²SCAN+rVV10": 2.14, "HSE06-D3(BJ)": 1.72, "rev-vdW-DF2": 1.45, "ωB97M-V": 2.04}, {"member": "hfac", "note": "[surface] + 3 Hhfac → [vacancy] + ZrF(hfac)₃ + 3 HF. It starts from a rebuilt surface, 0.06 eV below the prepared one in r²SCAN+rVV10, in which the Zr atom has 6 F as neighbours. HSE06-D3(BJ), rev-vdW-DF2 and above all RPBE put the prepared surface below the rebuilt one, which shifts their values wherever only one side is rebuilt. Its own record lists a doubt.", "r²SCAN+rVV10": 1.59, "HSE06-D3(BJ)": 1.16, "RPBE": 0.02, "ωB97M-V": 1.48}, {"member": "tfac", "note": "[surface] + 3 Htfac → [vacancy] + ZrF(tfac)₃ + 3 HF. It starts from a rebuilt surface, 0.06 eV below the prepared one in r²SCAN+rVV10, in which the Zr atom has 6 F as neighbours. HSE06-D3(BJ), rev-vdW-DF2 and above all RPBE put the prepared surface below the rebuilt one, which shifts their values wherever only one side is rebuilt. Its own record lists a doubt.", "r²SCAN+rVV10": 1.77, "HSE06-D3(BJ)": 1.29, "ωB97M-V": 1.56}]}, {"quantity": "the energy of the whole removal from the bulk crystal, in eV", "methods_and_checks": ["A model of a step in thermal atomic layer etching. Materials and reagents are varied systematically, so this pair needn't be a known or workable etch. Each value is the energy of its equation's right side less the left, so a large positive one is a very unfavourable step. What isn't in square brackets is a gas. Each gas is the one written molecule, though some would condense or form dimers, as those of Al and Ga do strongly. Plane-wave PAW DFT, with no zero-point terms. Learned potentials proposed the structures, r²SCAN+rVV10 converged them, and any other method is a single point on those. RPBE has no dispersion term, so can put a state that dispersion binds, as it does a large adsorbed molecule, far too high. This sort missed our check against the temperatures at which chlorosilanes and TiCl₄ begin to etch fluoride powders, which tests only an order. Over 17 cases, the energy of an atom's whole removal from one flat face in r²SCAN+rVV10 put 28 of 38 like pairs (74%) in the measured order, where the mark was 75% and chance gives 50%. Those cases rest on seven slabs, and no other ligand or sort of surface was tested. With two or more ligands on the atom, one search alone can miss a far lower form. "], "members": [{"member": "Br", "note": "[Zr's share of the crystal] + 3 HBr → ZrFBr₃ + 3 HF.", "r²SCAN+rVV10": 3.12, "HSE06-D3(BJ)": 2.62, "rev-vdW-DF2": 2.55, "RPBE": 1.08, "ωB97M-V": 3.26}, {"member": "CF₃COO", "note": "[Zr's share of the crystal] + 3 CF₃COOH → ZrF(CF₃COO)₃ + 3 HF.", "r²SCAN+rVV10": 3.13, "HSE06-D3(BJ)": 2.93, "rev-vdW-DF2": 2.63, "RPBE": 1.7, "ωB97M-V": 3.14}, {"member": "CH₃", "note": "[Zr's share of the crystal] + 3 CH₄ → ZrF(CH₃)₃ + 3 HF.", "r²SCAN+rVV10": 10.03, "HSE06-D3(BJ)": 9.35, "rev-vdW-DF2": 9.18, "RPBE": 7.63, "ωB97M-V": 9.9}, {"member": "CH₃COO", "note": "[Zr's share of the crystal] + 3 CH₃COOH → ZrF(CH₃COO)₃ + 3 HF. Its own record lists a doubt.", "r²SCAN+rVV10": 2.8, "HSE06-D3(BJ)": 2.58, "rev-vdW-DF2": 2.31, "RPBE": 1.42, "ωB97M-V": 2.79}, {"member": "Cl", "note": "[Zr's share of the crystal] + 3 HCl → ZrFCl₃ + 3 HF.", "r²SCAN+rVV10": 3.18, "HSE06-D3(BJ)": 2.72, "rev-vdW-DF2": 2.57, "RPBE": 1.1, "ωB97M-V": 3.28}, {"member": "C₂H₅", "note": "[Zr's share of the crystal] + 3 C₂H₆ → ZrF(C₂H₅)₃ + 3 HF.", "r²SCAN+rVV10": 10.19, "HSE06-D3(BJ)": 9.57, "rev-vdW-DF2": 9.35, "RPBE": 8.05, "ωB97M-V": 10.14}, {"member": "H", "note": "[Zr's share of the crystal] + 3 H₂ → ZrH₃F + 3 HF.", "r²SCAN+rVV10": 9.7, "HSE06-D3(BJ)": 8.84, "rev-vdW-DF2": 8.89, "RPBE": 7.06, "ωB97M-V": 9.34}, {"member": "HCOO", "note": "[Zr's share of the crystal] + 3 HCOOH → ZrF(HCOO)₃ + 3 HF.", "r²SCAN+rVV10": 3.09, "HSE06-D3(BJ)": 2.89, "rev-vdW-DF2": 2.61, "RPBE": 1.67, "ωB97M-V": 3.08}, {"member": "I", "note": "[Zr's share of the crystal] + 3 HI → ZrFI₃ + 3 HF.", "r²SCAN+rVV10": 3.48, "HSE06-D3(BJ)": 2.9, "rev-vdW-DF2": 2.93, "ωB97M-V": 3.68}, {"member": "Me₂amd", "note": "[Zr's share of the crystal] + 3 H(Me₂amd) → ZrF(Me₂amd)₃ + 3 HF.", "r²SCAN+rVV10": 4.0, "HSE06-D3(BJ)": 3.59, "rev-vdW-DF2": 3.37, "RPBE": 2.98, "ωB97M-V": 3.92}, {"member": "NH₂", "note": "[Zr's share of the crystal] + 3 NH₃ → ZrF(NH₂)₃ + 3 HF.", "r²SCAN+rVV10": 6.47, "HSE06-D3(BJ)": 5.92, "rev-vdW-DF2": 5.64, "RPBE": 4.24, "ωB97M-V": 6.37}, {"member": "NMe₂", "note": "[Zr's share of the crystal] + 3 HNMe₂ → ZrF(NMe₂)₃ + 3 HF.", "r²SCAN+rVV10": 6.14, "HSE06-D3(BJ)": 5.64, "rev-vdW-DF2": 5.29, "RPBE": 4.22, "ωB97M-V": 6.2}, {"member": "OCH₃", "note": "[Zr's share of the crystal] + 3 CH₃OH → ZrF(OCH₃)₃ + 3 HF.", "r²SCAN+rVV10": 3.95, "HSE06-D3(BJ)": 3.49, "rev-vdW-DF2": 3.15, "RPBE": 1.87, "ωB97M-V": 3.91}, {"member": "OH", "note": "[Zr's share of the crystal] + 3 H₂O → ZrF(OH)₃ + 3 HF.", "r²SCAN+rVV10": 4.3, "HSE06-D3(BJ)": 3.88, "rev-vdW-DF2": 3.54, "RPBE": 2.18, "ωB97M-V": 4.21}, {"member": "OiPr", "note": "[Zr's share of the crystal] + 3 iPrOH → ZrF(OiPr)₃ + 3 HF.", "r²SCAN+rVV10": 3.86, "HSE06-D3(BJ)": 3.35, "rev-vdW-DF2": 3.06, "RPBE": 1.94, "ωB97M-V": 3.79}, {"member": "acac", "note": "[Zr's share of the crystal] + 3 Hacac → ZrF(acac)₃ + 3 HF. Its own record lists a doubt.", "r²SCAN+rVV10": 2.39, "HSE06-D3(BJ)": 2.15, "rev-vdW-DF2": 1.99, "ωB97M-V": 2.2}, {"member": "acnac", "note": "[Zr's share of the crystal] + 3 Hacnac → ZrF(acnac)₃ + 3 HF. Its own record lists a doubt.", "r²SCAN+rVV10": 3.02, "HSE06-D3(BJ)": 2.7, "rev-vdW-DF2": 2.55, "RPBE": 2.04, "ωB97M-V": 2.87}, {"member": "dmae", "note": "[Zr's share of the crystal] + 3 Hdmae → ZrF(dmae)₃ + 3 HF.", "r²SCAN+rVV10": 2.63, "HSE06-D3(BJ)": 2.47, "rev-vdW-DF2": 2.13, "RPBE": 2.17, "ωB97M-V": 2.54}, {"member": "hfac", "note": "[Zr's share of the crystal] + 3 Hhfac → ZrF(hfac)₃ + 3 HF. Its own record lists a doubt.", "r²SCAN+rVV10": 2.08, "HSE06-D3(BJ)": 1.91, "rev-vdW-DF2": 1.7, "RPBE": 1.27, "ωB97M-V": 1.98}, {"member": "tfac", "note": "[Zr's share of the crystal] + 3 Htfac → ZrF(tfac)₃ + 3 HF. Its own record lists a doubt.", "r²SCAN+rVV10": 2.26, "HSE06-D3(BJ)": 2.04, "rev-vdW-DF2": 1.87, "RPBE": 1.4, "ωB97M-V": 2.06}]}]}